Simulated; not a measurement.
{"formula": "TiBr4", "space_group": "Pa-3", "property": "relaxed structure and ground state", "method": {"name": "vdW-DF3-opt2", "program": "VASP 6.6.1", "in_general": "The crystal is relaxed with density functional theory in VASP, a plane-wave PAW code, using vdW-DF3-opt2, a nonlocal van der Waals functional, with spin. DFT starts from a learned potential's guess (PET-MAD or PET-OMat) where that lies near the starting structure, and from the starting structure too where the guess goes far. A few collinear magnetic orders are tried wherever a moment survives, and the relaxation keeps the starting symmetry unless such an order lowers it. All this is at 0 K, for perfectly ordered crystals, without zero-point energy, spin–orbit coupling or a Hubbard U. VASP gives the energies, forces and stresses, and our own optimiser moves the atoms and the cell, with the stress corrected for the finite cutoff."}, "structure": {"cell": {"a": 11.025}, "sites": [["Ti", "8c", 0.1285, 0.1285, 0.1285], ["Br", "8c", 0.2503, 0.2503, 0.2503], ["Br", "24d", 0.0046, 0.2501, 0.0083]], "relaxed_in": "vdW-DF3-opt2", "starting_structure": "a measured one from the Crystallography Open Database", "before_relaxation": {"space_group": "Pa-3", "cell": {"a": 11.258}, "sites": [["Ti", "8c", 0.1311, 0.1311, 0.1311], ["Br", "8c", 0.248, 0.248, 0.248], ["Br", "24d", 0.0094, 0.2482, 0.0165]]}}, "values": {"volume_Å3_per_atom": 33.5, "density_g_per_cm3": 3.64, "formation_energy_eV_per_atom": -1.175, "band_gap_eV": 2.58, "least_direct_gap_eV": 2.58, "magnetic_order": "none"}, "measured": ["Measured at an unlisted temperature: a = 11.258 Å (Zhurnal Neorganicheskoi Khimii 35, 882, 1990; COD 1535632). The relaxed volume is 6.1% smaller. In the measured cell, the relaxed fractional coordinates put every atom within 0.11 Å of its measured place."], "notes_on_the_results": {"notes": ["Relaxed TiBr₄: space group Pa-3, 40 atoms in the primitive cell, 33.50 Å³ per atom, 3.64 g/cm³", "Neighbours: Ti has 4 Br at 2.33 Å [TiBr₄ tetrahedron]. Br1 has 1 Ti at 2.33 Å. Br2 has 1 Ti at 2.33 Å.", "The strongest bonds, judged by their lengths, form separate TiBr₄ groups, and the shortest contact between those is Br–Br at 3.87 Å.", "Formation energy: −1.175 eV per atom, from ω-Ti (space group P6/mmm; vdW-DF3-opt2 puts this form 12 meV per atom lower than hcp Ti) and solid Br₂ (space group Cmce).", "Magnetism: no moments survive from a start with parallel spins.", "Band gap (vdW-DF3-opt2): 2.58 eV, direct, at Γ."]}, "run_times": {"this_calculation": ["The learned potential PET-MAD, first guess at the structure, which DFT may not use (40 atoms): 17 s on 4 vCPUs (AMD EPYC).", "VASP, vdW-DF3-opt2 single point (40 atoms, 4 k-points, spin-polarised, light settings): 3.8 min on 32 vCPUs (AMD EPYC).", "The learned potential PET-OMat, finite-difference Hessian to precondition DFT's relaxation, 2 runs (40 atoms): 9 to 16 s each on 4 vCPUs (AMD EPYC).", "VASP, vdW-DF3-opt2 relaxation, 2 runs (40 atoms): 9.7 min (3×3×3 k-mesh, 3 steps) and 16 min (4 k-points, 6 steps) on 32 vCPUs.", "VASP, vdW-DF3-opt2 single point with band energies (40 atoms, 2×2×2 k-mesh, bands at 20 k-points): 11 min on 32 vCPUs (AMD EPYC).", "Together these used 22 vCPU-hours."]}}